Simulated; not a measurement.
{"formula": "LaMg11Ag", "space_group": "C2/m", "property": "optical response and colour of a metal", "method": {"name": "r²SCAN", "program": "dft", "known_error": "In our tests on 21 metals, its reflectance near 633 nm missed the measured one by 4 percentage points in the median, but by 19 to 28 in copper, TiN and AuAl₂, and in an earlier test by 38 in VN."}, "notes": ["The spectrum is that of independent particles, without local fields or spin–orbit coupling. The free electrons' damping isn't calculated, but taken as 0.1 eV. The transitions between bands are smeared by 0.1 eV, and their lifetimes, which would smooth peaks and dips, are left out.", "A reflectance is a flat surface's at normal incidence, and the colour is that of its mirror reflection in daylight. They and ε are means over polarisations. The film is free-standing and has that mean ε, and the sunlight is AM1.5G. The sphere is far smaller than the wavelength, and a value for a range is a mean over photon energy. The dip is the lowest clear local minimum from 390 to 750 nm, and its place is only rough.", "r²SCAN misplaces the f levels of La, so the transitions from or to them are unreliable.", "The lowest plasmon is taken as the first energy at which ε₁ rises through zero with an ε₂ under 2, or under 5 if that zero is sharp. The strongest peak of energy loss can lie far higher. Over 8 eV ε₁ often grazes zero, so the plasmon can be many eV wide, and another zero could have counted. Its energy hasn't been tested against measurement."], "structure": {"cell": {"a": 5.746, "b": 14.529, "c": 7.755, "beta": 110.81}, "sites": [["La", "2a", 0, 0, 0], ["Mg", "2c", 0, 0, 0.5], ["Mg", "4e", 0.25, 0.25, 0], ["Mg", "8j", 0.1011, 0.3949, 0.2196], ["Mg", "8j", 0.1814, 0.1732, 0.3571], ["Ag", "2d", 0, 0.5, 0.5]], "relaxed_in": "r²SCAN", "starting_structure": "a calculated one from the Alexandria database"}, "values": {"unscreened_plasma_energy_of_free_electrons_eV": 3.98, "least_unscreened_plasma_energy_over_polarisations_eV": 3.24, "polarisation_of_plasmon_and_onset": "in the direction in which the crystal conducts best", "lowest_plasmon_eV": 10.51, "interband_onset_eV": null, "reflectance_percent": {"450 nm": 72, "550 nm": 73, "633 nm": 77, "650 nm": 77}, "permittivity_at_633_nm": {"ε1": -21, "ε2": 18}, "dip_in_reflectance": {"wavelength_nm": 510, "reflectance_percent": 71}, "interband_ε2": {"0.5 eV": 108, "0.75 eV": 70, "1 eV": 51, "1.25 eV": 44, "1.5 eV": 39, "2 eV": 17, "3 eV": 8.5, "5 eV": 1.5}, "plasmonic_quality_−ε1/ε2_at_633_nm": 1.1, "colour_CIELAB": {"L*": 89, "a*": 3, "b*": 1, "C*": 3}, "sunlight_absorbed_by_an_opaque_piece_percent": 25, "daylight_through_a_10_nm_film_percent": 23, "width_of_hyperbolic_range_eV": 0.0, "absorption_of_a_small_sphere_in_water_um2_per_um3": {"400 to 700 nm": 13, "700 to 1350 nm": 2.9}, "mean_interband_ε2_from_800_to_2500_nm": 58}, "ground_state": {"method": "r²SCAN", "program": "dft", "energy_above_hull_meV_per_atom": 0, "magnetic_order": "none"}, "notes_on_the_results": {"notes": ["The free electrons' plasma energy is 3.98 eV (5.0 along a, 3.4 perpendicular to the ab plane and 3.2 along b). The plasmon is given for light polarised in the direction in which the crystal conducts best. With the transitions between bands, the lowest plasmon lies at 10.51 eV, where that polarisation's ε₁ rises through zero and ε₂, with the free electrons' part, is 0.22.", "For light polarised in the direction in which the crystal conducts best, the ε₂ of the transitions between bands is already over 1 at 0.3 eV, the lowest energy that is looked at, so no onset is given. A clear window, in which it stays under 1 just above the plasmon, is looked for only where the plasmon lies under 5 eV.", "At 633 nm, depending on the polarisation, the reflectance runs from 76 to 79%, a contrast of 3 points.", "The absorption of a small sphere of it in water has no strong, clear peak between 0.5 and 5 eV, but rises to 298 μm² per μm³ by 5 eV. The sphere's plasmon needs ε₁ near −3.5 and a small ε₂."]}, "run_times": {"this_property": ["r²SCAN single point with independent-particle optics (13 atoms, 240 k-points, 169 bands, k·p interpolation between the k-points): 82 s on 16 vCPUs (AMD EPYC)."]}}